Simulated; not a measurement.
{"formula": "AgInS2", "space_group": "R-3m", "property": "shifts of the vibrations at Γ with pressure", "method": {"name": "harmonic modes at Γ, from force constants by perturbation theory in r²SCAN, in cells with 2% less and more volume, with the shape and atoms relaxed", "program": "Our DFT code, with our own scripts for the modes and their slopes", "known_error": "In our tests on 14 insulators without moments, half of 62 measured slopes, all under 10 cm⁻¹ per GPa, were met within 0.4, and nine in ten within 1.1."}, "notes": ["A Grüneisen parameter is −d ln ν/d ln V, and a slope is that times the frequency over the bulk modulus, both at zero pressure and 0 K.", "In our tests, two codes' Grüneisen parameters differed by up to 0.15 for lines above 170 cm⁻¹, and mostly by up to 0.4 for those from 90 to 150, and none under 90 was compared. For a line near 90 cm⁻¹ that pressure softens fast, they were −5.9 and −4.4.", "Polar modes are taken at their transverse frequencies.", "The remaining notes are on the crystal's structure and ground state.", "The measured crystal that matches it was made under high pressure, and may be only metastable at normal pressure.", "A real form can lie above another if it is made at high pressure or temperature. DFT can also misrank two forms, as r²SCAN puts rutile above anatase, and hcp Co above bcc.", "r²SCAN puts Cu's and Ag's filled d levels too high, so such a compound's gap is typically 0.6 to 1.1 eV too narrow, and can close."], "structure": {"cell": {"a": 3.787, "c": 19.266}, "sites": [["Ag", "3a", 0, 0, 0], ["In", "3b", 0, 0, 0.5], ["S", "6c", 0, 0, 0.2442]], "relaxed_in": "r²SCAN", "starting_structure": "a calculated one from the Materials Project"}, "values": {"highest_mode_slope_cm-1_per_GPa": 4.5, "highest_mode_gruneisen_parameter": 1.21, "least_gruneisen_parameter_of_modes_from_50_cm-1": 1.21, "modes": [{"frequency_cm-1": 62, "symmetry": "Eu", "allowed_in": "infrared", "gruneisen_parameter": 6.5, "slope_cm-1_per_GPa": 5.2, "kinetic_energy_and_motion": "Ag 62%, In 24%"}, {"frequency_cm-1": 106, "symmetry": "A2u", "allowed_in": "infrared", "gruneisen_parameter": 3.8, "slope_cm-1_per_GPa": 5.3, "kinetic_energy_and_motion": "Ag 61%, S 22%, In 17%; stretches Ag–S"}, {"frequency_cm-1": 118, "symmetry": "Eg", "allowed_in": "Raman", "gruneisen_parameter": 3.9, "slope_cm-1_per_GPa": 6.0, "kinetic_energy_and_motion": "S 100%"}, {"frequency_cm-1": 163, "symmetry": "Eu", "allowed_in": "infrared", "gruneisen_parameter": 2.5, "slope_cm-1_per_GPa": 5.4, "kinetic_energy_and_motion": "S 64%, In 36%; stretches In–S"}, {"frequency_cm-1": 232, "symmetry": "A2u", "allowed_in": "infrared", "gruneisen_parameter": 1.24, "slope_cm-1_per_GPa": 3.8, "kinetic_energy_and_motion": "S 56%, In 43%; stretches In–S"}, {"frequency_cm-1": 279, "symmetry": "A1g", "allowed_in": "Raman", "gruneisen_parameter": 1.21, "slope_cm-1_per_GPa": 4.5, "kinetic_energy_and_motion": "S 100%; stretches Ag–S and In–S"}], "bulk_modulus_GPa": 76, "percent_change_of_axes_for_1_percent_of_volume": {"a": 0.29, "c": 0.43}}, "measured": ["Measured on AgInS2 (chalcopyrite, I-42d): bulk modulus 54.1 GPa."], "ground_state": {"method": "r²SCAN", "program": "our DFT code", "energy_above_hull_meV_per_atom": 44, "magnetic_order": "none"}, "repeats": [{"of": "the vibrations' shifts with pressure", "report": ["The three cells' force constants were calculated again, by displacements in VASP with r²SCAN, which gives a Grüneisen parameter of 1.21 at 279 cm⁻¹. The strained cells and the bulk modulus are the first calculation's, and weren't repeated."]}], "notes_on_the_results": {"notes": ["A separate calculation of its harmonic spectrum, by frozen waves, found no imaginary mode at its own wavevectors.", "The remaining notes are on the crystal's structure and ground state.", "The crystal lies 44 meV per atom above another structure of this formula, a measured one (COD 1509402) in space group I-42d."]}, "run_times": {"this_property": ["Our DFT code, r²SCAN relaxation in a fixed cell, 5 runs (4 atoms, 500 k-points): from 6 s (1 step) to 12 s (3 steps) on 4 vCPUs (AMD EPYC), summing to 44 s.", "Our DFT code, r²SCAN DFPT Γ-point phonons with their ground state, 3 runs (4 atoms, 500 k-points): 10 to 11 s each on 16 vCPUs (AMD EPYC), summing to 32 s.", "Together these used 11 vCPU-minutes."]}}